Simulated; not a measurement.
{"formula": "CdP2", "space_group": "P4_32_12", "property": "point defect", "of": {"defect": "Ge on P's site", "site": ["P", "8b", 0.1925, 0.7147, 0.4348]}, "method": {"name": "HSE06 supercell at one k-point, with the atoms held where r²SCAN left them after a search in PBEsol, and corrected for its size", "program": "VASP 6.6.1, with our DFT code for the band gap and the permittivities, and pydefect 0.10.1 for the correction", "known_error": "Only two deep acceptors' levels were checked, which were 0.06 and 0.13 eV deeper than measured."}, "notes": ["Only the nearest neighbours are listed, so longer bonds may be left out.", "The remaining notes are on the crystal's structure and ground state.", "The gap in r²SCAN is typically 20 to 30% too narrow, by our tests."], "values": {"host_band_gap_eV": 2.14, "stable_charges": [1, 0, -1], "transition_levels": [{"charges": "+1/0", "above_valence_band_eV": 0.22, "below_conduction_band_eV": 1.92}, {"charges": "0/-1", "above_valence_band_eV": 0.76, "below_conduction_band_eV": 1.38}]}, "structure": {"cell": {"a": 5.317, "c": 19.838}, "sites": [["Cd", "8b", 0.1264, 0.3477, 0.2016], ["P", "8b", 0.0202, 0.0231, 0.626], ["P", "8b", 0.1925, 0.7147, 0.4348]], "relaxed_in": "r²SCAN", "starting_structure": "a calculated one from the Materials Project"}, "ground_state": {"method": "r²SCAN", "program": "our DFT code", "energy_above_hull_meV_per_atom": 0, "magnetic_order": "none"}, "notes_on_the_results": {"notes": ["Charges from +1 to −1 were calculated, in a supercell of 96 atoms whose images lie 10.6 Å apart. There, at one mean-value k-point, away from Γ, VASP relaxed eight defect structures with PBEsol, and then, with r²SCAN, the best at each charge that the defect held. A relaxation stops, often at its first step in the second functional, once it is predicted to gain under 4 meV more in the first or 8 meV in the second, and that gain is counted. One that runs out of steps may have up to 50 meV left. The size correction (after Kumagai and Oba) uses a static permittivity of 10.4 to 10.8 by axis. Of two sites it is on the one that is lowest at a charge of −1, by 0.06 eV in PBEsol. Its other charges were started only there, and on another site its levels may differ.", "VASP then ran HSE06 on three of the defect's structures and on the perfect cell, with the atoms held. Those are the states that were stable in r²SCAN or might become so, and the hybrid hasn't tested any other charge. The valence-band top is the perfect cell's highest level, moved by r²SCAN's step from its k-point to the true top, and the gap of 2.1 eV is HSE06's by our DFT code.", "As the Fermi level rises through the gap, the defect's charge goes from +1 to 0, then −1. (+1/0) lies 0.22 eV above the valence-band top and 1.92 eV below the conduction-band bottom. (0/−1) lies 0.76 eV above the valence-band top and 1.38 eV below the conduction-band bottom.", "Counting from the valence-band top, the study from r²SCAN's energies, in the same gap, has (+1/0) at 0.31 eV; (0/−1) at 0.79 eV.", "At a charge of −1, it has 2 P at 2.32 Å and 2 Cd at 2.54 to 2.58 Å, where P had 2 P at 2.17 to 2.22 Å and 2 Cd at 2.55 to 2.60 Å. At a charge of 0, with one unpaired electron and 41% of the atoms' spin on one Ge, it has 2 P at 2.32 Å and 2 Cd at 2.65 Å, where P had 2 P at 2.17 to 2.22 Å and 2 Cd at 2.55 to 2.60 Å. At a charge of +1, it has 2 P at 2.29 to 2.32 Å and 1 Cd at 2.67 Å, where P had 2 P at 2.17 to 2.22 Å and 2 Cd at 2.55 to 2.60 Å (of which 1 Cd is now 2.81 Å away)."]}, "run_times": {"this_property": ["Our DFT code, r²SCAN single point (24 atoms, 18 k-points): 18 s on 4 vCPUs (AMD EPYC).", "Our DFT code, HSE06 single point with band energies (24 atoms, 18 k-points, bands at 4 k-points): 2.9 min on 16 vCPUs (AMD EPYC).", "Our DFT code, r²SCAN single point with band energies (24 atoms, 36 k-points, bands at 4 k-points): 22 s on 4 vCPUs (AMD EPYC).", "Our DFT code, r²SCAN DFPT Γ-point phonons, permittivity and Born charges with their ground state (24 atoms, 32 k-points, further k-points of its own for the field's response): 2.2 min on 16 vCPUs (AMD EPYC).", "pydefect, finite-size charge corrections, 9 runs: 2 to 3 s each on 4 vCPUs (AMD EPYC), summing to 23 s.", "Its runs, timed or not, include those on the perfect crystal, and the semilocal search for the defect's structures."]}}